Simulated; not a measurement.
{"formula": "Ti5FeSb2", "space_group": "I4/mcm", "property": "orbital make-up of the electronic states", "method": {"name": "r²SCAN, with Löwdin's projections of the states", "program": "our DFT code", "known_error": "In our tests on 61 crystals, our DFT code and VASP agreed within 0.05 eV on a centre and 1 point on a share nine times in ten, but another choice of orbitals often changes a share by 10 to 60% of itself, and typically moves a centre by 0.1 eV, or by 0.3 for an early metal's d and 0.7 for a metal's p."}, "notes": ["Our DFT code projects the states on free atoms' orbitals, made orthogonal by Löwdin's method, and our own script averages over energy, so counts and shares are approximate.", "A shell's centre is the mean energy of the middle 80% of its filled states, over all its element's atoms, and its marks are the means around their 10% and 90% points. Its count includes its share of the bonds, so a formally empty shell has one too.", "Energies are from the Fermi level, and states are counted down to −12 eV, or −17 for Ti 3d, Sb 5s and Sb 5p. A shell may have gaps between its marks, so its centre is a mean and needn't be a level. Weight in a distant band can pull a mark far out, and the centre too.", "Densities of states are of both spins, and are converged to about 5%, except beside narrow peaks and in dips. Those at the Fermi level are averaged over about 0.1 eV, so beside a steep edge they take in its tail.", "The rest of the states lies in shells that aren't named, such as most elements' outer s, or in no orbital, as between the atoms. Most metals' empty p shells aren't projected on, so their neighbours' counts and shares take in part of that weight.", "These states are calculated without spin–orbit coupling, which would split Sb 5p.", "The remaining notes are on the crystal's structure and ground state.", "r²SCAN puts the magnetic metals Cr, Fe and Co too low in energy beside many of their compounds, so one that has been made can seem unstable, most of all where that element is among its competing phases.", "r²SCAN can give a metal moments that are too large, or that the real one lacks, and can choose the wrong order."], "caution": "The crystal's structure or ground state is in some doubt; see the notes after the results.", "structure": {"cell": {"a": 10.438, "c": 5.104}, "sites": [["Ti", "4b", 0, 0.5, 0.25], ["Ti", "16k", 0.0725, 0.2064, 0], ["Fe", "4a", 0, 0, 0.25], ["Sb", "8h", 0.1636, 0.6636, 0]], "relaxed_in": "r²SCAN", "starting_structure": "a calculated one from the Materials Project"}, "values": {"filled_shells": {"Ti 3d": {"electrons_per_atom": 3.0, "centre_eV": -1.49, "lower_mark_eV": -4.1, "upper_mark_eV": -0.2}, "Fe 3d": {"electrons_per_atom": 6.7, "centre_eV": -2.56, "lower_mark_eV": -3.8, "upper_mark_eV": -1.0}, "Sb 5s": {"electrons_per_atom": 1.5, "centre_eV": -10.46, "lower_mark_eV": -11.3, "upper_mark_eV": -7.7}, "Sb 5p": {"electrons_per_atom": 3.8, "centre_eV": -3.83, "lower_mark_eV": -5.5, "upper_mark_eV": -2.0}}, "states_at_the_fermi_level_per_eV_per_atom": 0.92, "mean_states_per_eV_per_atom_in_ranges_from_the_fermi_level": {"−1.5 to 0 eV": 1.03, "−0.3 to 0 eV": 1.06, "0 to 0.3 eV": 0.85, "0 to 1.5 eV": 0.99}, "shares_at_the_fermi_level_percent": {"Ti 3d": 79, "Fe 3d": 10, "Sb 5p": 2, "the rest": 9}, "states_at_the_fermi_level_per_eV_per_atom_of_its_element": {"Ti 3d": 1.16, "Fe 3d": 0.72, "Sb 5s": 0.009, "Sb 5p": 0.073}}, "ground_state": {"method": "r²SCAN", "program": "our DFT code", "energy_above_hull_meV_per_atom": 31, "magnetic_order": "ferromagnetic", "kind_of_order_is_decided_in_this_method": false}, "notes_on_the_results": {"notes": ["Within 1.5 eV of the Fermi level the density of states, per eV and atom and averaged over about 0.1 eV, is highest (1.33) at the upper end of that range. Within 1.5 eV of the Fermi level it is lowest (0.77) at −1.05 eV.", "The remaining notes are on the crystal's structure and ground state.", "The magnetic order is undecided, since the lowest states are too close to rank with confidence."]}, "run_times": {"this_property": ["Our DFT code, r²SCAN single point with density of states (16 atoms, 8×8×8 k-mesh, 14×14×14 k-mesh for the density of states, spin-polarised): 2.3 min on 16 vCPUs (AMD EPYC)."]}}